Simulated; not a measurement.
{"formula": "Y6PtAu5", "space_group": "Immm", "property": "relaxed structure and formation energy", "method": {"name": "r²SCAN", "program": "our DFT code", "known_error": "On alloys and other crystals with few anions or none in our tests, it missed measured formation enthalpies by 0.05 eV per atom and volumes by 1.5% on average. Its competing phases and elements may have used any of our builds. Put on one zero, their energies agreed within 0.13 meV per atom in nine of ten, but about one magnetic run in fifty ended in another state."}, "notes": ["A learned potential took the relaxation's first steps, and DFT finished it. No distortion of lower symmetry was looked for, except any that an order of spins or orbitals brings, so the crystal may be unstable against one.", "The values with spin–orbit coupling rest on a further run, with no atom moved. All the others leave it out. In our tests on six compounds, our DFT code and VASP differed by 0.01 eV per atom on average in the coupling's effect on the formation energy.", "The hull is built from a list of measured and predicted phases of these elements, in the same method. Most of those were relaxed by a learned potential and then loosely by DFT, which in a few left the potential's cell as it was.", "In our tests the cohesive energies of 22 transition metals missed by 0.4 eV per atom on average, and a compound carries its elements' errors in proportion.", "The states at the Fermi level are averaged over about 0.1 eV.", "A label such as Y1 counts that element's sites, in the structure's order.", "The formation energy is relative to hcp Y (ferromagnetic in r²SCAN, unlike the real metal; the moments lower that metal by about 40 meV per Y atom), fcc Pt and fcc Au.", "Our list of phases has no other structure of this formula, so none was compared."], "values": {"formation_energy_eV_per_atom": -0.976, "energy_above_hull_meV_per_atom": 49, "cohesive_energy_eV_per_atom": 4.94, "band_gap_eV": 0.0, "states_at_fermi_level_per_eV_per_atom": 0.55, "unenhanced_sommerfeld_coefficient_mJ_per_K2_per_mol_of_atoms": 1.3, "density_g_per_cm3": 10.44, "volume_Å3_per_atom": 22.71, "magnetic_order": "none", "formation_energy_with_spin_orbit_eV_per_atom": -0.995, "band_gap_with_spin_orbit_eV": 0.0, "states_at_fermi_level_with_spin_orbit_per_eV_per_atom": 0.53, "dimensions_of_bonding": 3, "is_polar": false, "nearest_neighbours_Å": {"Y–Pt": 3.04, "Y–Au": 3.07}, "neighbours": {"Y1": "2 Pt at 3.06 Å, 6 Au (2 at 3.10, 2 at 3.12 and 2 at 3.14 Å) and 6 Y (1 at 3.48, 4 at 3.53 and 1 at 3.67 Å)", "Y2": "1 Pt at 3.04 Å, 7 Au at 3.07 to 3.13 Å and 6 Y (1 at 3.52, 2 at 3.53 and 3 at 3.63 Å)", "Pt": "8 Y (4 at 3.04 and 4 at 3.06 Å) and 6 Au (2 at 3.58 and 4 at 3.63 Å)", "Au1": "8 Y (4 at 3.07 and 4 at 3.12 Å), 4 Au at 3.55 Å and 2 Pt at 3.58 Å", "Au2": "8 Y (2 at 3.07, 4 at 3.08 and 2 at 3.14 Å) and 4 Au (2 at 3.51 and 2 at 3.58 Å)", "Au3": "8 Y (2 at 3.10, 4 at 3.11 and 2 at 3.13 Å) and 6 Au (2 at 3.51, 2 at 3.55 and 2 at 3.58 Å)"}, "lowest_mixture_of_other_formulas": [{"formula": "YAu", "space_group": "Cmcm", "share_of_atoms": 0.667, "formation_energy_eV_per_atom": -0.957, "structure_is_from": "the Materials Project"}, {"formula": "Y2PtAu", "space_group": "P2_1/m", "share_of_atoms": 0.333, "formation_energy_eV_per_atom": -1.16, "structure_is_from": "Alexandria"}], "energy_above_that_mixture_meV_per_atom": 49}, "structure": {"cell": {"a": 5.042, "b": 7.153, "c": 15.112}, "sites": [["Y", "4g", 0, 0.2432, 0], ["Y", "8l", 0, 0.2537, 0.3363], ["Pt", "2b", 0, 0.5, 0.5], ["Au", "2c", 0.5, 0.5, 0], ["Au", "4i", 0, 0, 0.1727], ["Au", "4j", 0.5, 0, 0.3347]], "relaxed_in": "r²SCAN", "before_relaxation": {"source": "a calculated one from the Alexandria database", "space_group": "Immm", "cell": {"a": 5.072, "b": 7.186, "c": 15.232}, "sites": [["Y", "4g", 0, 0.2432, 0], ["Y", "8l", 0, 0.2537, 0.3367], ["Pt", "2b", 0, 0.5, 0.5], ["Au", "2c", 0.5, 0.5, 0], ["Au", "4i", 0, 0, 0.1726], ["Au", "4j", 0.5, 0, 0.3343]]}}, "notes_on_the_results": {"notes": ["No lower state came from starting with parallel or opposed spins."]}, "run_times": {"relaxation_and_ground_state": ["The learned potential PET-MAD, first guess at the structure, which DFT may not use (12 atoms): 12 s on 4 vCPUs (AMD EPYC).", "Our DFT code, r²SCAN single point, 9 runs (12 atoms): from 15 s (128 k-points, light settings) to 40 s (135 k-points, spin-polarised, light settings) on 4 vCPUs (AMD EPYC), summing to 3.9 min.", "Our DFT code, r²SCAN single point, 3 runs: from 12 s (12 atoms, 320 k-points) to 24 s (24 atoms, 64 k-points, spin-polarised, light settings) on 16 vCPUs (AMD EPYC), summing to 57 s.", "Our DFT code, r²SCAN relaxation, 2 runs (12 atoms): 12 s (144 k-points, 5 steps) and 17 s (320 k-points, 4 steps) on 16 vCPUs (AMD EPYC).", "Our DFT code, r²SCAN single point with band energies (12 atoms, 160 k-points, bands at 162 k-points): 17 s on 16 vCPUs (AMD EPYC).", "Our DFT code, r²SCAN single point with density of states (12 atoms, 72 k-points, 576-point k-mesh for the density of states): 12 s on 16 vCPUs (AMD EPYC).", "Our DFT code, r²SCAN+SOC single point with density of states (12 atoms, 72 k-points, 576-point k-mesh for the density of states): 33 s on 16 vCPUs (AMD EPYC).", "Together these used 56 vCPU-minutes."]}}